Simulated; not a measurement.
{"subject": "Segregation of W in place of Al to the Σ3 (112)[1-10] symmetric tilt boundary of Al3Sc (L12)", "series": ["Guests in place of Al at the Σ3 (112)[1-10] symmetric tilt boundary of Al3Sc (L12), in which the guest changes", "W in place of Al at the grain boundaries of Al3Sc (L12), in which the boundary changes"], "method": "Plane-wave PAW r²SCAN, at a cutoff of 330 eV, with no spin–orbit coupling, zero-point energy or entropy. The periodic cell has 240 sites and one guest for every 1.64 nm² of the boundary, 13.6 Å from its images. Its size is fixed, and its second boundary, whose atoms are held, is 12.8 Å away. The learned potential PET-MAD proposed forms at the boundary from 87 starts. r²SCAN relaxed 7 of those forms, mostly the likeliest to be lowest. The perfect crystal, in a cell of 108 sites, was searched likewise. Throughout, the perfect crystal included, the guest replaces one Al atom. It may prefer another sort of site, which isn't compared here. A guest beside a vacancy wasn't tried, and a large one may lie lower there. Relaxations ran to 0.015 eV/Å, looser than the program's default, on 2 k-points with a Gaussian smearing of 0.25 eV. Each energy is a single point on 15 k-points, at a smearing of 0.15 eV, with a search for lower electronic states, extrapolated to no smearing. In those the program solves a few k-points and interpolates to the rest, which isn't its default, and the search's trials take a coarser mesh. The other cells' meshes are about as dense. The other methods are such single points on r²SCAN's lowest structures, scaled to their own volume of Al3Sc: PBEsol (330 eV, lengths × 0.9961) and RPBE (330 eV, lengths × 1.0128). Neighbours are an element's atoms up to 1.25 times as far as its nearest. A Bader charge is left out where the program warned that the basins are ill-defined. A segregation energy is a form's energy less that of the guest's lowest form in the perfect crystal, so a negative one means that the boundary binds it. Whether the guest would dissolve or precipitate isn't tested.", "known_errors": "In our tests on 6 cases in conducting compounds, twice the area moved the lowest segregation energy by 0.03 eV on average (3% of the mean size, and at most 0.05 eV), and the change in the work of separation by 0.02 eV on average (2% of the mean size, and at most 0.03 eV). Harder searches on other potentials found a form over 0.05 eV lower, in the bulk or at the boundary, in 1 of 20 random cases, and on the faces in 1 of 20. The wider cells were of NiAl, RuAl and TiN, the searches were in those, ZrN and TaN, and neither had a silicide or an antisite.", "lab_check": "Too few measurements could be compared to pass or fail our segregation energies in conducting compounds. Against the only one, a loosely measured free energy in NiAl, r²SCAN bound the guest too strongly, by 438% of the measured size.", "clean_boundary": {"method": "r²SCAN", "crystal": "L12", "sigma": 3, "disorientation_deg": 60.0, "energy_J_m2": 0.94, "excess_volume_A": 0.29, "roomiest_hole_radius_A": 2.17, "roomiest_hole_radius_in_the_bulk_A": 2.04, "repeat_in_coincidence_cells": 2, "found_by": "A search of 9,263 trials on interatomic potentials, ranked by the learned PET-MAD, varied the grains' slide, the boundary's number of atoms and its repeat, at the crystal's composition. r²SCAN relaxed the lowest candidates, and this is the lowest of those that ended soundly, or the simplest that ties with it. Another form lies within 3% of its energy."}, "in_the_perfect_crystal": [{"form": "in place of Al", "r²SCAN": {"site_without_the_guest": {"neighbours": "4 Sc at a mean 2.89 Å and 8 Al at a mean 2.89 Å", "Voronoi_volume_A3": 17.1}, "guest_to_neighbours_A": {"Al": [2.79, 2.79, 2.79, 2.79, 2.8, 2.8, 2.8, 2.8], "Sc": [2.92, 2.92, 2.92, 2.92]}, "guest_Voronoi_volume_A3": 16.1, "largest_move_of_the_host_A": 0.1, "guest_Bader_charge_e": -2.04}}], "at_the_boundary": [{"form": "in place of Al, 0.4 Å from the plane", "such_places_per_nm2": 1.22, "r²SCAN": {"site_without_the_guest": {"neighbours": "3 Sc at a mean 2.91 Å and 10 Al at a mean 3.05 Å", "Voronoi_volume_A3": 18.5}, "guest_off_that_site_A": 1.3, "guest_to_neighbours_A": {"Al": [2.62, 2.62, 2.75, 2.75, 2.75, 2.76, 2.76], "Sc": [3.03, 3.03]}, "guest_Voronoi_volume_A3": 18.3, "largest_move_of_the_host_A": 0.25, "guest_Bader_charge_e": -2.64, "segregation_energy_eV": -0.69}}, {"form": "in place of Al, 2.8 Å from the plane", "such_places_per_nm2": 2.44, "r²SCAN": {"site_without_the_guest": {"neighbours": "8 Al at a mean 2.87 Å and 4 Sc at a mean 2.92 Å", "Voronoi_volume_A3": 17.0}, "guest_to_neighbours_A": {"Al": [2.64, 2.73, 2.79, 2.79, 2.81, 2.82, 2.83, 2.87], "Sc": [2.92, 2.92, 2.92, 3.04]}, "guest_Voronoi_volume_A3": 16.1, "largest_move_of_the_host_A": 0.13, "guest_Bader_charge_e": -2.08, "segregation_energy_eV": -0.16}}, {"form": "in place of Al, 1.9 Å from the plane (the tightest site)", "such_places_per_nm2": 1.22, "r²SCAN": {"site_without_the_guest": {"neighbours": "8 Al at a mean 2.81 Å and 3 Sc at a mean 2.88 Å", "Voronoi_volume_A3": 16.6}, "guest_to_neighbours_A": {"Al": [2.62, 2.62, 2.75, 2.75, 2.76, 2.76, 2.81, 2.81], "Sc": [2.79, 2.93, 2.93]}, "guest_Voronoi_volume_A3": 15.6, "largest_move_of_the_host_A": 0.17, "guest_Bader_charge_e": -2.71, "segregation_energy_eV": -0.07}}, {"form": "in place of Al, 1.9 Å from the plane", "such_places_per_nm2": 1.22, "r²SCAN": {"site_without_the_guest": {"neighbours": "8 Al at a mean 2.86 Å and 4 Sc at a mean 2.96 Å", "Voronoi_volume_A3": 16.9}, "guest_to_neighbours_A": {"Al": [2.65, 2.65, 2.78, 2.78, 2.79, 2.79, 2.84, 2.85], "Sc": [2.88, 2.9, 2.9, 3.23]}, "guest_Voronoi_volume_A3": 15.9, "largest_move_of_the_host_A": 0.15, "guest_Bader_charge_e": -2.23, "segregation_energy_eV": 0.0}}, {"form": "in place of Al, 3.4 Å from the plane", "such_places_per_nm2": 2.44, "r²SCAN": {"site_without_the_guest": {"neighbours": "4 Sc at a mean 2.86 Å and 8 Al at a mean 2.90 Å", "Voronoi_volume_A3": 17.0}, "guest_to_neighbours_A": {"Al": [2.77, 2.79, 2.8, 2.82, 2.83, 2.84, 2.86, 2.89], "Sc": [2.82, 2.88, 2.89, 2.95]}, "guest_Voronoi_volume_A3": 16.3, "largest_move_of_the_host_A": 0.11, "guest_Bader_charge_e": -1.82, "segregation_energy_eV": 0.08}}, {"form": "in place of Al, 0.9 Å from the plane", "such_places_per_nm2": 2.44, "r²SCAN": {"site_without_the_guest": {"neighbours": "8 Al at a mean 2.86 Å and 3 Sc at a mean 3.00 Å", "Voronoi_volume_A3": 17.8}, "guest_off_that_site_A": 0.35, "guest_to_neighbours_A": {"Al": [2.64, 2.68, 2.69, 2.7, 2.78, 2.8, 2.81, 3.08], "Sc": [2.97, 3.06, 3.21]}, "guest_Voronoi_volume_A3": 16.6, "largest_move_of_the_host_A": 0.32, "guest_Bader_charge_e": -2.67, "segregation_energy_eV": 0.2}}, {"form": "in place of Al, 2.3 Å from the plane (the roomiest site)", "such_places_per_nm2": 2.44, "r²SCAN": {"site_without_the_guest": {"neighbours": "7 Al at a mean 2.92 Å and 4 Sc at a mean 3.08 Å", "Voronoi_volume_A3": 18.9}, "guest_to_neighbours_A": {"Al": [2.72, 2.73, 2.75, 2.78, 2.89, 2.91, 2.94, 3.04, 3.35], "Sc": [2.81, 2.93, 3.09, 3.44]}, "guest_Voronoi_volume_A3": 17.2, "largest_move_of_the_host_A": 0.6, "guest_Bader_charge_e": -1.95, "segregation_energy_eV": 0.45}}], "lowest_form": {"segregation_energy_eV": {"r²SCAN": -0.69, "PBEsol": -0.5, "RPBE": -0.45}, "agreement": "The methods agree on the sign. In r²SCAN, PBEsol and RPBE the boundary binds the guest. They span 0.24 eV, or 35% of the largest."}, "cohesion": {"method": "The cell is parted at the weakest cut that was found for the clean boundary (others may be as weak) by 13 Å of vacuum, with a dipole correction, and relaxed. The change in the work of separation is the guest's energy on the faces less that in its lowest form at the boundary (Rice and Wang's measure), so a positive one strengthens it and a negative one embrittles it. This is ideal brittle parting, with no plasticity, and it matters only as far as the guest gathers there. r²SCAN relaxed 4 of the potential's forms on the faces.", "lab_check": "Too few measurements could be compared to pass or fail our changes to cohesion in conducting compounds. r²SCAN had the right sign for 0 of 2 guests that mechanical tests find to strengthen NiAl's boundaries, or for 2 of 2 with the guest left where the cut finds it. No other compound was checked.", "doubts": ["Some of these results are doubtful; see the notes after them."], "with_the_guest_in_its_lowest_form_on_or_just_under_either_face": {"form": "in place of Al, 2.9 Å beneath the outermost plane of a face that ends in Al and Sc", "r²SCAN": {"site_without_the_guest": {"neighbours": "8 Al at a mean 2.87 Å and 4 Sc at a mean 2.91 Å", "Voronoi_volume_A3": 16.9}, "guest_to_neighbours_A": {"Al": [2.67, 2.75, 2.78, 2.81, 2.81, 2.81, 2.85, 2.87], "Sc": [2.85, 2.91, 2.92, 2.94]}, "guest_Voronoi_volume_A3": 16.0, "largest_move_of_the_host_A": 0.12, "change_in_work_function_eV": 0.02, "segregation_energy_eV": -0.12}, "change_in_work_of_separation_eV_per_guest": {"r²SCAN": 0.57, "PBEsol": 0.4, "RPBE": 0.41}, "at_this_coverage": {"r²SCAN": {"J_m2": 0.06, "percent_of_the_clean_work": 2.3}}, "agreement": "The methods agree on the sign. In r²SCAN, PBEsol and RPBE it raises the work of separation of the boundary. They span 0.17 eV, or 30% of the largest."}, "with_the_guest_left_where_that_cut_finds_it": "That cut misses the guest, which stays 1.6 Å under a face.", "notes_on_the_results": {"doubts": ["In r²SCAN, on the faces, the cell without the guest is magnetic, which may be an artefact."]}}, "structure": {"about": "The lowest form at the boundary, relaxed in r²SCAN, in Å, from the guest outwards. The boundary is normal to z.", "cell": [[11.559, 7.078, 0.0], [-11.559, 7.078, 0.0], [0.0, 0.0, 25.61]], "atoms": "W 0.00 0.00 0.00; Al 1.48 0.04 -2.16; Al -1.48 0.04 -2.16; Al 0.00 -2.30 -1.50; Al 1.40 -2.22 0.82; Al -1.41 -2.22 0.82; Al 1.45 2.30 -0.51; Al -1.45 2.30 -0.51; Sc 2.75 0.19 1.26; Sc -2.75 0.19 1.26; Al 1.37 2.51 2.24; Al -1.37 2.51 2.24; Sc 0.00 2.32 -3.08; Sc 0.00 -2.14 3.21; Sc 2.89 -2.32 -1.53; Sc -2.90 -2.32 -1.53; Al 1.45 0.19 3.92; Al -1.45 0.19 3.92; Al 0.00 -0.04 -4.70; Al 2.88 -2.15 3.17; Al -2.88 -2.15 3.17; Al 2.90 2.32 -3.06; Al -2.90 2.32 -3.06; Al -4.34 0.05 -2.09; Al 4.34 0.05 -2.10; Al 1.45 -2.39 -3.93; Al -1.45 -2.40 -3.93; Al 4.25 2.38 -0.51; Al -4.25 2.38 -0.51; Al 0.00 4.68 -1.52; Al 4.30 -2.29 0.84; Al -4.30 -2.29 0.84; Al 1.45 -4.70 -0.47; Al -1.45 -4.70 -0.47; Al 1.39 4.86 0.77; Al -1.39 4.86 0.77; Al 1.41 -4.53 2.28; Al -1.41 -4.53 2.28; Al 0.00 2.53 4.76; Al 4.37 2.47 2.21; Al -4.37 2.47 2.21; Sc 2.89 -0.02 -4.67; Sc -2.90 -0.02 -4.67; Sc 0.00 -4.73 -3.03; Sc 2.87 4.68 -1.55; Sc -2.88 4.68 -1.55; Sc 5.75 0.17 0.51; Sc -5.75 0.17 0.52; Al 4.36 0.20 3.79; Al -4.37 0.20 3.80; Sc 0.00 4.91 3.17; Sc 2.88 2.52 4.74; Sc -2.89 2.52 4.74; Al 1.45 2.33 -5.57; Al -1.45 2.33 -5.57; Al -1.45 -2.20 5.65; Al 1.44 -2.20 5.65; Al 1.44 4.67 -3.94; Al -1.45 4.67 -3.94; Al 2.87 -4.74 -3.01; Al -2.87 -4.74 -3.01; Al 4.35 -2.39 -3.92; Al -4.35 -2.39 -3.92; Al 5.78 -2.30 -1.45; Al -5.79 -2.30 -1.45; Sc 0.00 0.18 6.42; Al 2.87 4.92 3.14; Al -2.88 4.92 3.14; Al 0.00 -4.55 4.76; Sc 0.00 -2.40 -6.42; Al 0.00 -6.77 1.27; Sc 5.80 2.35 -3.02; Sc -5.80 2.35 -3.02; Sc 5.79 -2.21 3.19; Sc -5.79 -2.21 3.19; Al 2.90 0.16 6.38; Al -2.90 0.16 6.39; Sc 2.90 -4.55 4.76; Sc -2.90 -4.55 4.76; Al -1.45 -0.03 -7.19; Al 1.45 -0.03 -7.19; Al 4.34 2.33 -5.55; Al -4.35 2.33 -5.55; Al 5.79 -0.02 -4.66; Al 2.90 -2.38 -6.42; Al 1.44 -4.76 -5.53; Al -5.79 -0.02 -4.66; Al -2.90 -2.38 -6.42; Al 4.33 -2.20 5.63; Al -1.45 -4.76 -5.53; Al -4.34 -2.20 5.63; Al 7.29 0.05 -2.02; Al -7.29 0.05 -2.02; Al 1.44 4.88 5.62; Al -1.45 4.88 5.62; Al 7.26 -2.27 0.82; Al -7.26 -2.27 0.82; Al 7.33 2.38 -0.49; Al -7.33 2.38 -0.49; Al 1.45 2.55 7.26; Al -1.46 2.55 7.26; Al 5.77 2.50 4.75; Al 7.15 2.46 2.23; Al -5.78 2.51 4.75; Al -7.16 2.46 2.23; Sc 0.00 4.69 -6.41; Al 7.20 0.19 3.80; Al -7.21 0.19 3.80; Al 0.00 2.33 -8.06; Al 4.34 -0.02 -7.19; Al -4.34 -0.02 -7.19; Al 0.00 7.05 -4.64; Al 0.00 -2.17 8.16; Al 2.89 4.70 -6.42; Al -2.90 4.70 -6.42; Al 7.21 -2.39 -3.92; Al -7.22 -2.39 -3.92; Sc 5.78 0.16 6.38; Sc -5.79 0.16 6.38; Al 1.45 -4.53 7.27; Al -1.46 -4.53 7.27; Al 4.33 2.53 7.26; Sc 8.74 0.21 1.25; Al -4.34 2.53 7.27; Sc -8.74 0.21 1.25; Sc 2.90 2.33 -8.05; Sc -2.90 2.33 -8.06; Sc 2.89 -2.19 8.17; Sc -2.89 -2.19 8.17; Sc 5.78 -2.38 -6.43; Sc -5.79 -2.38 -6.43; Al 1.45 0.21 8.87; Al -1.46 0.21 8.88; Al 0.00 -4.76 -8.05; Al 1.44 -2.44 -8.94; Al -1.45 -2.44 -8.94; Al 7.22 2.33 -5.53; Al -7.23 2.33 -5.54; Sc 0.00 -6.89 6.40; Al 7.23 -2.21 5.62; Al -7.23 -2.21 5.62; Al 0.00 4.91 8.15; Sc 0.00 -0.08 -9.63; Sc 2.89 -4.75 -8.04; Sc -2.90 -4.75 -8.04; Sc 8.67 -0.02 -4.64; Sc -8.68 -0.02 -4.64; Al 4.35 0.18 8.88; Al -4.35 0.18 8.88; Sc 2.88 4.89 8.16; Sc -2.89 4.89 8.16; Sc 0.00 2.56 9.73; Al 2.88 -0.07 -9.67; Al -2.88 -0.07 -9.67; Al 1.44 4.64 -8.94; Al -1.45 4.64 -8.94; Al 5.78 2.34 -8.06; Al 7.23 -0.02 -7.18; Al -5.78 2.34 -8.06; Al -7.23 -0.02 -7.18; Al 5.78 -2.19 8.15; Al -5.79 -2.19 8.15; Al 4.35 -2.42 -9.00; Al -4.36 -2.42 -9.00; Al 10.14 0.03 -1.91; Al -10.14 0.03 -1.91; Al 2.87 2.55 9.78; Al -2.88 2.55 9.79; Al 7.21 2.53 7.27; Al -7.22 2.53 7.27; Sc 0.00 -4.52 9.74; Al 8.66 0.17 6.39; Al -8.66 0.16 6.39; Al 10.11 0.20 3.87; Al -10.11 0.21 3.87; Al 1.40 2.30 -10.54; Al -1.41 2.30 -10.54; Al 2.88 -4.53 9.78; Al -2.88 -4.53 9.78; Al 1.42 -2.23 10.88; Al -1.43 -2.23 10.88; Sc 5.78 -0.03 -9.63; Sc -5.78 -0.03 -9.63; Al 0.00 0.19 11.29; Al 7.21 0.18 8.88; Al -7.22 0.18 8.88; Sc 2.89 0.16 11.25; Sc -2.90 0.16 11.25; Sc 5.77 2.52 9.80; Sc -5.78 2.52 9.81; Al 1.40 -4.78 -10.54; Al -1.41 -4.78 -10.54; Al 4.39 2.38 -10.58; Al -4.39 2.38 -10.58; Al 7.20 -2.42 -9.00; Al -7.21 -2.42 -9.00; Al 4.28 -2.27 10.77; Al 0.00 -2.53 -11.54; Al -4.29 -2.27 10.77; Sc 0.00 7.00 -9.63; Al 1.42 4.85 10.88; Al -1.42 4.85 10.88; Al 1.38 -0.03 -12.05; Al -1.39 -0.03 -12.05; Sc 2.82 -2.44 -11.55; Sc -2.83 -2.44 -11.55; Al 10.11 -0.02 -7.17; Al -10.12 -0.02 -7.17; Al 0.00 4.55 -11.54; Al 1.42 2.53 12.31; Al -1.43 2.53 12.31; Al 5.78 0.09 11.35; Al 4.29 0.05 -11.99; Al -5.78 0.09 11.35; Al -4.30 0.05 -11.99; Sc 2.82 4.64 -11.55; Sc -2.83 4.64 -11.55; Al 8.68 -0.07 -9.66; Al -8.68 -0.07 -9.66; Al 7.17 2.38 -10.58; Al -7.17 2.38 -10.58; Al 7.27 -2.27 10.77; Al -7.28 -2.26 10.77; Al 1.42 -4.55 12.31; Al -1.43 -4.55 12.31; Al 0.00 -6.89 11.29; Al 4.21 2.48 12.31; Al -4.22 2.48 12.31; Al 10.11 0.20 8.87; Al -10.11 0.20 8.87; Sc 5.78 -2.40 -12.28; Sc -5.78 -2.40 -12.28; Al 7.26 0.05 -11.99; Al -7.27 0.05 -11.99; Sc 8.66 0.16 11.25; Sc -8.67 0.16 11.25; Al 7.34 2.48 12.31; Al -7.34 2.48 12.31; Al 10.17 -0.03 -12.05; Al -10.17 -0.03 -12.05"}, "run_times": ["relaxations with the learned potential PET-MAD, which propose the guest's sites, 3 runs (108 to 240 atoms): 112 to 556 s each on 16 vCPUs (AMD EPYC, Intel Xeon).", "r²SCAN relaxation, 12 runs (108 to 240 atoms): 29 to 258 s each on 8 vCPUs (AMD EPYC, AMD EPYC 9755, Intel Xeon).", "r²SCAN single point, with a search for lower electronic states, in the DFT code, 2 runs (108 atoms): 216 to 270 s each on 8 vCPUs (AMD EPYC).", "PBEsol stresses of the perfect crystal, for its lattice, in the DFT code (4 atoms): 5 s on 16 vCPUs (AMD EPYC).", "PBEsol single point, with a search for lower electronic states, in the DFT code, 2 runs (108 atoms): 108 to 139 s each on 8 vCPUs (AMD EPYC).", "RPBE stresses of the perfect crystal, for its lattice, in the DFT code (4 atoms): 5 s on 16 vCPUs (AMD EPYC).", "RPBE single point, with a search for lower electronic states, in the DFT code, 2 runs (108 atoms): 106 to 183 s each on 8 vCPUs (AMD EPYC).", "r²SCAN single point, with a search for lower electronic states, in the DFT code, 3 runs (240 atoms): 43 to 114 s each on one H100.", "r²SCAN single point, with a search for lower electronic states, in the DFT code, 7 runs (240 atoms): 874 to 1,380 s each on 16 vCPUs (AMD EPYC, Intel Xeon, Intel Xeon 6975P-C).", "PBEsol single point, with a search for lower electronic states, in the DFT code, 2 runs (240 atoms): 397 to 712 s each on 16 vCPUs (AMD EPYC, Intel Xeon).", "RPBE single point, with a search for lower electronic states, in the DFT code, 2 runs (240 atoms): 482 to 2,207 s each on 16 vCPUs (AMD EPYC, Intel Xeon).", "r²SCAN relaxation, in which at least one calculation stopped for want of memory, 6 runs: 596 to 2,511 s each on 8 vCPUs (AMD EPYC, AMD EPYC 9755, Intel Xeon).", "r²SCAN relaxation (240 atoms): 22 s on one H200.", "r²SCAN relaxation, 4 runs (240 atoms): 611 to 1,500 s each on 16 vCPUs (AMD EPYC, Intel Xeon).", "r²SCAN relaxation (240 atoms): 24 s on one H100.", "r²SCAN single point, with a search for lower electronic states, in the DFT code (240 atoms): 100 s on one H200.", "PBEsol single point, with a search for lower electronic states, in the DFT code, 3 runs (240 atoms): 35 to 45 s each on one H100.", "RPBE single point, with a search for lower electronic states, in the DFT code, 3 runs (240 atoms): 39 to 46 s each on one H100."]}